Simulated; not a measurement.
{"step": "CH2F2* → CHF2* + H*", "face": "Ir(211)", "about": "Part of a network of reactions for the thermal atomic layer deposition of Ir on itself. The slab was cut from the crystal at rev-vdW-DF2's lattice (a = 3.859 Å), and is 8.5 Å thick, with its lowest 50% of atoms held. It has (111) terraces three atoms wide, between (100) steps. In rev-vdW-DF2's tests of this slab with Cl, CO and an adatom, a finer k-mesh than the energies' moved an energy of adsorption by up to 0.008 eV (0.4%), a wider cell (where the site was the same) by 0.009 eV (0.5%), and more held layers by 0.02 eV (1.2%), where the percentages are of those energies' mean size.", "method": "Plane-wave PAW DFT in our DFT code. rev-vdW-DF2 made the structures and vibrations, from starts that learned potentials proposed, and r²SCAN+rVV10, optB88-vdW and RPBE are single points on those structures. optB88-vdW is close kin to rev-vdW-DF2, so their agreement shows little, and RPBE has no dispersion, so it binds large fragments too weakly. A star marks what is adsorbed. Each fragment is alone in its cell on a clean face, where a film that grows is crowded and rough. Energies are electronic, with no zero-point energy unless they say so. The slab is Ir72, with its lowest 36 atoms held, in a cell of 1.09 nm² by 25 Å, with a dipole correction. Its k-mesh is 2×2 shifted for structures and 3×3 shifted for energies, which are extrapolated from a Gaussian smearing of 0.2 eV. Each energy had a search for lower electronic states. rev-vdW-DF2's also tested for a magnet, and the other methods have spin only where it found one. Wavenumbers are with the slab held still, so by the reduced mass the stretch of a bond to one of its atoms is too low, by up to about half where that atom is much the lighter. Reactants and products are each at their lowest found, and apart, from runs that aren't among those timed here. Free molecules and solids were relaxed in rev-vdW-DF2 too, in cells and meshes of their own, and each method has one cutoff for them and the slab. Atoms count as bonded within 1.22 times the sum of their covalent radii plus 0.1 Å, and hollows of different stacking aren't told apart.", "search": "The learned potential PET-MAD began 18 scans and 40 guesses with the bonds half made, and refined the lowest, which it also tried at 24 other places. Another learned potential climbed from 32 copies of the lowest tops. DFT tried 3 of the lowest paths, and a lower one may exist. Moves between sites and conformers are taken to be faster than the step. One calculator jumped between all these structures, which is the likely cause of any warning on its trajectory's energy.", "known_errors": ["Against 15 barriers of small molecules on Ru, Rh, Ir and NiAl, derived from measurements (three are those of functionals that match molecular beams, one of them RPBE), the mean absolute error was 0.41 eV (46% of the mean size) in rev-vdW-DF2, 0.50 (55%) in r²SCAN+rVV10, 0.35 (39%) in optB88-vdW and 0.16 (18%) in RPBE. On average rev-vdW-DF2 put the 7 from the gas 0.56 eV (77%) too low, the 5 splittings on the surface 0.29 eV (31%) too low and the 3 recombinations 0.28 eV (22%) too high. In rev-vdW-DF2, 29 differences between them of over 0.2 eV (0.87 on average) were 58% off, and 86% had the right sign. So rev-vdW-DF2 missed our pass mark (0.2 eV and 25%, with differences under 50% off and 85% right in sign). RPBE met it. Trends between faces are barely tested. No measured case had a halogen, a precursor or a large ligand, or was on Mo or a silicide.", "A random 162 steps were searched again on PET-MAD alone, about three times as hard and from another seed. In rev-vdW-DF2 its top was over 0.1 eV lower (about 14% of a typical barrier) in 24, and that much higher in 11. Only 10 of the lower ones were converged saddles that lead to the products, and those were at most 0.5 eV lower.", "As a test of the program alone, VASP made r²SCAN+rVV10 single points on the same structures for 1099 steps of smaller fragments without spin. Its barriers differed from our DFT code's by a mean 0.004 eV (0.6% of their mean size), and by at most 0.03."], "outcome": "The top is a saddle that was converged on DFT's forces, with a negative curvature along its mode. DFT relaxations from its two sides gave the structures before and after it. Those could stop at 0.05 eV/Å, so either may be a shelf and no true minimum.", "top_above_the_reactants_eV": {"rev-vdW-DF2": 0.35, "r²SCAN+rVV10": 0.27, "optB88-vdW": 0.46, "RPBE": 0.46, "range": "0.19 eV, 49% of their mean size (0.19 eV without RPBE)"}, "top_above_the_free_molecule_eV": {"rev-vdW-DF2": 0.07, "r²SCAN+rVV10": -0.14, "optB88-vdW": 0.12, "RPBE": 0.57, "range": "0.71 eV, 316% of their mean size (0.26 eV without RPBE)", "signs": "differ"}, "reaction_energy_eV": {"rev-vdW-DF2": -0.87, "r²SCAN+rVV10": -1.06, "optB88-vdW": -0.77, "RPBE": -0.65, "range": "0.41 eV, 49% of their mean size (0.29 eV without RPBE)", "signs": "agree"}, "rates": {"about": "By transition-state theory, at kT/h over the highest in free energy of the top and the two sides, with no tunnelling, diffusion or count of equivalent paths. Where two fragments meet, a constant is per site, and is to be multiplied by both coverages. The adsorbate's atoms vibrate harmonically on a rigid slab, with imaginary modes and those under 50 cm⁻¹ raised to that, which understates the entropy of what is loosely bound.", "°C": [200, 300, 400], "forward": {"rev-vdW-DF2_zero_point_change_to_the_top_eV": -0.12, "rev-vdW-DF2_prefactor_over_the_top_at_300_°C_per_s": "4.3e+11", "log10_rate_constant_per_s": {"rev-vdW-DF2": [9.2, 9.6, 9.9], "r²SCAN+rVV10": [10.0, 10.3, 10.5], "optB88-vdW": [8.0, 8.7, 9.1], "RPBE": [8.0, 8.7, 9.1], "range": [2.0, 1.6, 1.4], "range_without_RPBE": [2.0, 1.6, 1.4]}}, "backward": {"rev-vdW-DF2_zero_point_change_to_the_top_eV": 0.04, "rev-vdW-DF2_prefactor_over_the_top_at_300_°C_per_s": "9.8e+12", "log10_rate_constant_per_s": {"rev-vdW-DF2": [-0.4, 2.0, 3.6], "r²SCAN+rVV10": [-1.6, 0.9, 2.7], "optB88-vdW": [-0.5, 1.9, 3.5], "RPBE": [0.8, 2.9, 4.4], "range": [2.4, 2.0, 1.7], "range_without_RPBE": [1.2, 1.1, 0.9]}}, "from_the_gas": {"about": "Of an ideal gas that is trapped at every collision, and then either leaves or takes this step, on 15 sites a nm².", "collisions_per_site_and_s_at_10_Pa": [11000.0, 10000.0, 9400.0], "log10_chance_per_collision": {"rev-vdW-DF2": [-3.3, -3.2, -3.1], "r²SCAN+rVV10": [-1.1, -1.3, -1.5], "optB88-vdW": [-3.7, -3.5, -3.4], "RPBE": [-8.6, -7.6, -6.8], "range": [7.5, 6.3, 5.3], "range_without_RPBE": [2.6, 2.2, 1.9]}}}, "in_rev-vdW-DF2": {"apart": {"CH2F2*": "no bond to the slab", "CHF2*": "C to 1 Ir", "H*": "H to 2 Ir"}, "along_the_path": {"before": {"eV_against_the_top_on_the_structures_mesh": -0.3, "parting_C2–H3_Å": 1.12, "bonded": "no bond to the slab"}, "top": {"eV_against_the_top_on_the_structures_mesh": 0.0, "parting_C2–H3_Å": 1.34, "bonded": "C to 1 Ir; H to 1 Ir"}, "after": {"eV_against_the_top_on_the_structures_mesh": -0.69, "parting_C2–H3_Å": 2.23, "bonded": "C to 1 Ir; H to 1 Ir"}}, "at_the_top": {"bonds_to_the_slab_Å": {"C2–Ir(s)": [2.33], "H3–Ir(s)": [1.68]}, "own_bonds_Å": {"F1–C2": 1.36, "C2–H3": 1.34, "C2–H4": 1.1, "C2–F5": 1.36}, "bader_charge_e": -0.01, "bader_charges_e": {"F1": -0.62, "C2": 1.07, "H3": 0.03, "H4": 0.12, "F5": -0.62}, "work_function_eV": {"clean": 5.53, "with_it": 5.59}, "d_band_centre_of_the_bonded_atoms_when_clean_eV": -1.9, "largest_move_of_a_slab_atom_Å": 0.07, "wavenumbers_cm-1": "329i 30 39 42 154 372 494 747 784 995 1020 1206 1268 1971 2973", "structure_Å": "F1 0.00 0.00 3.01; C2 0.96 -0.57 2.24; H3 0.20 -1.52 1.69; H4 1.60 0.21 1.81; F5 1.72 -1.39 3.01; Ir(s) 0.43 -1.23 0.06"}}, "notes": ["In RPBE the reactant lies above the free molecule at this structure, so that method's rates here mean little.", "No barrier was sought between the gas and its adsorbed state."], "run_times": ["a search for a fragment's poses with the learned potential PET-MAD (77 atoms): 523 s on 16 vCPUs (Intel Xeon).", "a search for a step's saddles with the learned potential PET-MAD (77 atoms): 1,417 s on 16 vCPUs (AMD EPYC).", "rev-vdW-DF2 search for a saddle and its ends in our DFT code, with the learned potential PET-MAD choosing the steps, 2 runs (77 atoms): 728 to 782 s each on 16 vCPUs (AMD EPYC).", "rev-vdW-DF2 relaxation of a slab in our DFT code (72 atoms): 37 s on 16 vCPUs (AMD EPYC).", "rev-vdW-DF2 single point on a slab in our DFT code, with a search for lower electronic states, 3 runs (72 to 77 atoms): 23 to 1,275 s each on 16 vCPUs (AMD EPYC, Intel Xeon).", "r²SCAN+rVV10 single point on a slab in our DFT code, with a search for lower electronic states, 2 runs (72 to 77 atoms): 120 to 161 s each on 16 vCPUs (AMD EPYC).", "optB88-vdW single point on a slab in our DFT code, with a search for lower electronic states, 2 runs (72 to 77 atoms): 48 to 197 s each on 16 vCPUs (AMD EPYC, Intel Xeon).", "RPBE single point on a slab in our DFT code, with a search for lower electronic states, 2 runs (72 to 77 atoms): 36 to 37 s each on 16 vCPUs (AMD EPYC).", "searches for saddles and their ends with a learned potential, and not DFT (77 atoms): 31 s on one shared H100.", "rev-vdW-DF2 force constants of an adsorbate by finite differences in our DFT code (77 atoms): 792 s on 16 vCPUs (AMD EPYC)."]}